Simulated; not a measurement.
{"formula": "NaLi2CoF6", "space_group": "P1", "property": "Bader charges", "method": {"name": "r²SCAN+U (U = 2.3 eV on Co), with Bader's analysis of the density", "program": "our DFT code", "known_error": "In our tests on over 100 crystals, our DFT code's and VASP's mean charges of an element differed by 0.01 e in the median, and by about 0.3 e at most, in perchlorates, where our DFT code's match a calculation with all the electrons."}, "notes": ["A Bader charge is not an oxidation state: in a salt it's usually smaller, and in an alloy it also counts how the atoms share the space.", "Our own script averages the atoms' charges, and gives any maximum of the density on a bond between two like atoms of a non-metal or metalloid to those atoms.", "The remaining notes are on the crystal's structure and ground state.", "In our tests on five chlorides and bromides, the gap in r²SCAN with a U was up to 1.5 eV too narrow. We have tested no fluoride, whose gap may be several eV too narrow.", "r²SCAN+U can choose the wrong magnetic order, or give one to a crystal that really has none.", "With a U, an order of the d orbitals can distort a crystal far more than it really does."], "caution": "The crystal's structure or ground state is in some doubt; see the notes after the results.", "structure": {"cell": {"a": 5.079, "b": 5.154, "c": 5.51, "alpha": 62.84, "beta": 63.99, "gamma": 60.79}, "sites": [["Na", "1a", 0, 0, 0], ["Li", "1a", 0.2177, 0.186, 0.3775], ["Li", "1a", 0.7181, 0.7233, 0.8537], ["Co", "1a", 0.5075, 0.5097, 0.4662], ["F", "1a", 0.1205, 0.7692, 0.6705], ["F", "1a", 0.3178, 0.5557, 0.2151], ["F", "1a", 0.4302, 0.1179, 0.671], ["F", "1a", 0.5633, 0.9, 0.1956], ["F", "1a", 0.7455, 0.4436, 0.681], ["F", "1a", 0.8997, 0.3223, 0.2093]], "relaxed_in": "r²SCAN+U (U = 2.3 eV on Co)", "starting_structure": "a calculated one from the Alexandria database"}, "values": {"mean_charges_e": {"Na": 0.9, "Li": 0.92, "Co": 1.99, "F": -0.79}, "mean_basin_volumes_Å3": {"Na": 7.7, "Li": 3.0, "Co": 7.3, "F": 14.4}}, "ground_state": {"method": "r²SCAN+U", "program": "our DFT code", "energy_above_hull_meV_per_atom": 20, "magnetic_order": "antiferromagnetic", "kind_of_order_is_decided_in_this_method": false}, "notes_on_the_results": {"notes": ["The remaining notes are on the crystal's structure and ground state.", "The crystal's relaxation began in space group R3 with 10 atoms in the primitive cell, and didn't keep that symmetry.", "The magnetic order is undecided, since the lowest states are too close to rank with confidence."]}, "run_times": {"this_property": ["Our DFT code, r²SCAN+U single point with Bader charges (20 atoms, 192 k-points, spin-polarised): 1.9 min on 16 vCPUs (Intel Xeon)."]}}